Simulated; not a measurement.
{"material": "amorphous Ge₄₄Ag₂₁Te₃₅", "nominal_atomic_percent": {"Ag": 21.0, "Ge": 44.0, "Te": 35.0}, "how_its_cells_were_made": "The learned potential PET-MAD-S 1.6 cooled 6 melts of about 100 atoms (starting temperature 1000 to 1100 K) at 7.5 to 8.5 K/ps, under 1 GPa and with its pressure corrected to DFT's, to 45% of their starting temperature, and then to 300 K in a few ps. VASP, in r²SCAN+rVV10 without spin, then relaxed each glass's atoms and volume at 0 K. The melts were cooled under a load, which was chosen to bring six trial glasses near their measured densities. So fast a quench leaves more disorder than a real glass has, and the composition may really crystallise or unmix.", "cell": "Number 4 of 6. One cell's values scatter about the glass's.", "atoms_in_the_cell": {"Ag": 22, "Ge": 45, "Te": 36}, "structure": {"method": "A learned potential's quench, last relaxed in r²SCAN+rVV10 by our DFT code.", "cubic_cell_side_angstrom": 13.914, "positions_angstrom": {"Ag": [[13.43, 10.93, 3.35], [12.72, 7.72, 0.38], [11.73, 0.61, 2.26], [8.01, 5.29, 3.5], [8.23, 5.84, 0.74], [3.34, 11.96, 7.74], [1.59, 1.67, 10.45], [10.05, 7.91, 7.93], [2.74, 5.79, 0.74], [9.93, 13.9, 6.77], [2.36, 11.83, 3.3], [3.07, 0.33, 1.98], [5.8, 6.77, 4.67], [1.2, 11.1, 11.79], [0.9, 6.36, 7.96], [5.78, 4.76, 1.72], [4.64, 7.64, 2.12], [11.72, 8.03, 11.52], [4.23, 3.66, 13.25], [6.89, 0.53, 12.71], [6.91, 5.73, 10.04], [11.84, 12.71, 4.92]], "Ge": [[0.56, 2.05, 12.91], [11.12, 3.39, 5.9], [3.05, 4.88, 7.71], [8.34, 3.23, 1.4], [11.51, 4.71, 11.17], [12.25, 10.89, 8.43], [3.69, 11.47, 12.61], [3.73, 1.24, 4.4], [3.88, 11.9, 1.1], [5.55, 9.63, 12.32], [9.25, 13.11, 9.67], [2.62, 7.38, 11.82], [12.39, 0.12, 11.38], [12.95, 13.14, 9.09], [13.19, 4.62, 6.81], [7.16, 13.65, 2.67], [10.99, 2.26, 11.44], [3.15, 3.45, 5.54], [10.19, 9.09, 2.6], [9.43, 1.75, 9.6], [7.95, 8.18, 1.83], [1.54, 10.23, 6.96], [5.66, 13.61, 4.73], [8.74, 1.64, 3.36], [9.3, 3.37, 7.7], [10.12, 2.21, 13.76], [4.53, 7.58, 13.43], [9.72, 10.92, 8.48], [1.26, 9.06, 3.37], [3.02, 9.56, 1.65], [7.5, 10.84, 7.26], [10.78, 1.21, 4.62], [6.79, 3.4, 7.26], [13.12, 10.69, 6.1], [6.24, 11.45, 1.82], [6.15, 9.4, 3.27], [13.27, 9.71, 10.45], [4.99, 13.48, 9.37], [7.7, 9.76, 5.1], [13.33, 6.26, 10.29], [5.59, 2.02, 9.05], [11.63, 7.4, 3.89], [0.23, 0.87, 5.72], [6.58, 8.34, 10.36], [12.32, 0.96, 7.49]], "Te": [[10.81, 4.86, 3.69], [5.58, 5.79, 7.5], [7.34, 2.69, 10.92], [9.66, 5.44, 9.27], [9.62, 11.21, 4.08], [4.04, 0.1, 11.92], [3.62, 3.51, 9.97], [10.64, 6.15, 13.26], [0.05, 6.77, 2.74], [6.68, 3.01, 4.62], [0.33, 13.68, 3.27], [5.43, 9.69, 8.38], [9.2, 9.13, 10.32], [1.55, 8.76, 9.24], [3.74, 5.34, 3.47], [11.85, 10.31, 1.07], [4.34, 11.34, 5.16], [2.64, 0.78, 6.8], [1.01, 5.29, 12.2], [7.21, 13.49, 6.92], [7.7, 10.23, 13.86], [9.67, 13.56, 0.48], [2.51, 8.23, 5.53], [13.48, 2.95, 8.87], [12.32, 8.14, 6.34], [6.08, 1.73, 1.1], [1.54, 12.83, 9.7], [0.05, 13.32, 13.38], [1.29, 9.03, 13.5], [8.47, 7.32, 5.52], [2.24, 2.74, 0.92], [7.01, 12.47, 10.82], [0.53, 3.38, 4.75], [10.56, 12.27, 11.92], [12.55, 2.92, 0.76], [6.11, 5.57, 12.77]]}}, "density": {"method": "The volume that VASP's r²SCAN+rVV10 gave after the learned potential's quench.", "known_error": "It was about 4% under the measured density in 32 chalcogenide glasses and films.", "g_per_cm3": 6.31}, "thermal_conductivity": {"method": "Calculated by the harmonic theory of Allen and Feldman, in r²SCAN+rVV10 without spin, by our plane-wave PAW DFT code. That relaxed the cell's atoms again at its volume, to 0.003 eV/Å, and found its force constants by perturbation theory, at 420 eV and Γ. They were interpolated to 4×4×4 wavevectors. The long-ranged forces of the Born charges are left out in this cell, where the filled and empty levels at that k-point, which may be a defect's, lie within 0.5 eV, and the levels there are smeared by 0.05 eV. A mode's diffusivity sums its couplings to the others by the heat flux, and we gave that sum's delta function a Gaussian's standard deviation of 0.34 meV, which is four spacings of the lower half of the modes. The modes have Bose–Einstein statistics, and the structure is frozen at every temperature. Anharmonicity, the long free paths of sound waves, any electrons' heat and a film's interfaces are left out.", "known_error": "It usually reads low, and it failed its check on changes. For about 35 chalcogenide glasses and films at room temperature, it gave a median of about 0.75 of the measured value, and 0.6 to 1.15 for eight in ten. Most bulk selenides read about 0.7, as did Ge₂Sb₂Te₅, the best-measured film, while one laboratory's films and two Te-rich glasses mostly read high. It followed the changes among bulk Ge–Ga–Se glasses, but among like tellurides it did worse than assuming none. Other temperatures are unchecked, and many such glasses soften or crystallise below 600 K.", "at_300_k_w_per_m_k": 0.192, "along_x_y_and_z_at_300_k_w_per_m_k": [0.199, 0.18, 0.197], "by_temperature_w_per_m_k": {"100 K": 0.175, "150 K": 0.185, "200 K": 0.189, "250 K": 0.191, "300 K": 0.192, "400 K": 0.193, "500 K": 0.194, "600 K": 0.194}}, "run_times": ["r²SCAN+rVV10 relaxation, perturbation theory and Allen–Feldman sums in our DFT code (103 atoms): 3,772 s on 16 vCPUs (AMD EPYC)."]}